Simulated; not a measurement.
{"formula": "Li3Bi", "space_group": "Fm-3m", "property": "band gap", "method": {"name": "HSE06, without phonons or spin–orbit coupling, but for the values that name the coupling", "program": "dft", "known_error": "In our tests on 56 compounds of Tl, Pb or Bi, HSE06 without spin–orbit coupling missed the measured gap by 0.5 eV on average, and was usually too wide."}, "notes": ["HSE06's band edges were sought on its k-mesh, at points where the ground state's bands lie at or near their edges, and where its own levels pointed to a narrower gap. So a place that symmetry doesn't fix is usually taken from those bands, and is only rough.", "The change that spin–orbit coupling makes to the gap is from HSE06 made self-consistent with it.", "The gap with the coupling is the one to compare with measurement.", "In our tests on 16 gaps under 4 eV, HSE06 with the coupling was 0.2 eV narrower than measured on average, and it can be 1 eV narrower in an ionic crystal.", "Coordinates of k are in the reciprocal axes of the conventional cell.", "The remaining notes are on the crystal's structure and ground state.", "A real form can lie above another if it is made at high pressure or temperature. DFT can also misrank two forms, as r²SCAN puts rutile above anatase, and hcp Co above bcc."], "caution": "The crystal's structure or ground state is in some doubt; see the notes after the results.", "structure": {"cell": {"a": 6.701}, "sites": [["Li", "4a", 0, 0, 0], ["Li", "8c", 0.25, 0.25, 0.25], ["Bi", "4b", 0.5, 0.5, 0.5]], "relaxed_in": "r²SCAN", "starting_structure": "a calculated one from the Materials Project"}, "values": {"band_gap_eV": 0.8, "gap_type": "indirect", "valence_top_at": "near k = (0.14, 0.14, 0)", "conduction_bottom_at": "X", "least_direct_gap_eV": 1.56, "least_direct_gap_at": "Γ", "band_gap_with_spin_orbit_eV": 0.2, "least_direct_gap_with_spin_orbit_eV": 0.97}, "measured": ["Measured: band gap 0.7 eV (thermal gap)."], "ground_state": {"method": "r²SCAN", "program": "dft", "energy_above_hull_meV_per_atom": 7, "band_gap_eV": 0.76, "band_gap_with_spin_orbit_eV": 0.2, "magnetic_order": "none"}, "notes_on_the_results": {"notes": ["The remaining notes are on the crystal's structure and ground state.", "The crystal lies 7 meV per atom above another structure of this formula, one from the Materials Project in space group P6_3/mmc."]}, "run_times": {"this_property": ["HSE06 single point with band energies, 2 runs (4 atoms, bands at 1 k-point): 5 s (4×4×4 k-mesh) and 8 s (6×6×6 k-mesh) on 16 vCPUs (AMD EPYC).", "HSE06+SOC single point with band energies (4 atoms, 4×4×4 k-mesh, bands at 1 k-point): 16 s on 16 vCPUs (AMD EPYC).", "Together these used 7.7 vCPU-minutes."]}}